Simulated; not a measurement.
{"formula": "BiSn4Te7", "space_group": "P-3m1", "property": "optical response and colour of a metal", "method": {"name": "r²SCAN+rVV10", "program": "dft", "known_error": "In our tests on 21 metals, its reflectance near 633 nm missed the measured one by 4 percentage points in the median, but by 19 to 28 in copper, TiN and AuAl₂, and in an earlier test by 38 in VN."}, "notes": ["The spectrum is that of independent particles, without local fields or spin–orbit coupling. The free electrons' damping isn't calculated, but taken as 0.1 eV. The transitions between bands are smeared by 0.1 eV, and their lifetimes, which would smooth peaks and dips, are left out.", "A reflectance is a flat surface's at normal incidence, and the colour is that of its mirror reflection in daylight. They and ε are means over polarisations. The film is free-standing and has that mean ε, and the sunlight is AM1.5G. The sphere is far smaller than the wavelength, and a value for a range is a mean over photon energy.", "Local fields would change ε most for light polarised perpendicular to its layers.", "The lowest plasmon is taken as the first energy at which ε₁ rises through zero with an ε₂ under 2, or under 5 if that zero is sharp. The strongest peak of energy loss can lie far higher. Over 8 eV ε₁ often grazes zero, so the plasmon can be many eV wide, and another zero could have counted. Its energy hasn't been tested against measurement."], "values": {"unscreened_plasma_energy_of_free_electrons_eV": 2.41, "least_unscreened_plasma_energy_over_polarisations_eV": 1.89, "polarisation_of_plasmon_and_onset": "across c", "lowest_plasmon_eV": 15.59, "interband_onset_eV": null, "reflectance_percent": {"450 nm": 59, "550 nm": 55, "633 nm": 57, "650 nm": 57}, "permittivity_at_633_nm": {"ε1": 11, "ε2": 30}, "interband_ε2": {"0.5 eV": 55, "0.75 eV": 27, "1 eV": 13, "1.25 eV": 11, "1.5 eV": 13, "2 eV": 29, "3 eV": 23, "5 eV": 4.3}, "colour_CIELAB": {"L*": 79, "a*": 1, "b*": -3, "C*": 3}, "sunlight_absorbed_by_an_opaque_piece_percent": 46, "daylight_through_a_10_nm_film_percent": 15, "width_of_hyperbolic_range_eV": 0.0, "absorption_of_a_small_sphere_in_water_um2_per_um3": {"400 to 700 nm": 9.6, "700 to 1350 nm": 4.5}, "mean_interband_ε2_from_800_to_2500_nm": 20}, "structure": {"cell": {"a": 4.295, "c": 24.372}, "sites": [["Bi", "1a", 0, 0, 0], ["Sn", "2d", "1/3", "2/3", 0.1683], ["Sn", "2d", "1/3", "2/3", 0.4212], ["Te", "1b", 0, 0, 0.5], ["Te", "2c", 0, 0, 0.2344], ["Te", "2d", "1/3", "2/3", 0.6456], ["Te", "2d", "1/3", "2/3", 0.9213]], "relaxed_in": "r²SCAN+rVV10", "starting_structure": "a calculated one from the Alexandria database"}, "ground_state": {"method": "r²SCAN+rVV10", "program": "dft", "energy_above_hull_meV_per_atom": 9, "magnetic_order": "none"}, "notes_on_the_results": {"notes": ["The free electrons' plasma energy is 2.41 eV (2.6 across c and 1.9 along c). The plasmon is given for light polarised across c, where the crystal conducts best. That polarisation's ε₁ first rises through zero at 0.98 eV, but with an ε₂ of 12 that is too damped to count as a plasmon. The lowest zero that is sharp, or has little loss, is the plasmon at 15.59 eV.", "Up to 8 eV, the mean ε₂ of the transitions between bands has local peaks of 30 at 2.0 eV and 5.7 at 7.0 eV. For light polarised across c, the ε₂ of the transitions between bands is already over 1 at 0.3 eV, the lowest energy that is looked at, so no onset is given. A clear window, in which it stays under 1 just above the plasmon, is looked for only where the plasmon lies under 5 eV.", "Between 0.5 and 5 eV, a small sphere of it in water absorbs with its most prominent peak at 0.98 eV, where its cross-section for each volume is 7.2 μm² per μm³ and ε is −0.23 + 12i for the polarisation that absorbs most. By 5 eV that cross-section has risen further, to 126. The sphere's plasmon needs ε₁ near −3.5 and a small ε₂.", "From 2.54 eV to 2.76 eV, ε₁ is negative for one polarisation and positive for another, and that is the widest of several such stretches. But to count as hyperbolic it has to be larger in size than ε₂ in both, and no such range is 0.05 eV wide. Within that stretch it comes nearest at 2.62 eV, where ε is −2.7 + 24i across c and 3.3 + 30i along c."]}, "run_times": {"this_property": ["r²SCAN+rVV10 single point with independent-particle optics (12 atoms, 200 k-points, 197 bands, k·p interpolation between the k-points): 39 s on 16 vCPUs (AMD EPYC)."]}}